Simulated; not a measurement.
{"formula": "C8H3F2NO", "space_group": "P2_12_12_1", "property": "effective masses", "method": {"name": "r²SCAN+rVV10 without spin–orbit coupling or phonons, as the bare bands' conductivity masses, averaged over each edge's carriers at 300 K", "program": "The DFT code and BoltzTraP2 26.3.1"}, "notes": ["A carrier's mass is the harmonic mean over directions.", "The distance to the next band is the least at one k-point, among the states within 0.1 eV of the edge.", "A density-of-states mass gives the effective density of states at 300 K, and can lie under the conductivity mass where a band isn't parabolic.", "Values are capped at 50 mₑ. A heavier mass is only rough, and the interpolation's noise can make it far too light.", "Coordinates of k are in the reciprocal axes of the conventional cell.", "The remaining notes are on the crystal's structure and ground state.", "In a crystal of molecules, the gap in r²SCAN+rVV10 was typically 35 to 45% narrower than by G₀W₀ in our tests."], "structure": {"cell": {"a": 3.624, "b": 6.138, "c": 28.57}, "sites": [["C", "4a", 0.0493, 0.1104, 0.0507], ["C", "4a", 0.0381, 0.0076, 0.1368], ["C", "4a", 0.1122, 0.8675, 0.1733], ["C", "4a", 0.1267, 0.9623, 0.0901], ["C", "4a", 0.133, 0.3901, 0.6166], ["C", "4a", 0.154, 0.4846, 0.6992], ["C", "4a", 0.2043, 0.2396, 0.582], ["C", "4a", 0.2258, 0.3332, 0.6625], ["H", "4a", 0.0023, 0.5432, 0.6078], ["H", "4a", 0.0422, 0.9115, 0.2089], ["H", "4a", 0.1827, 0.0683, 0.0173], ["O", "4a", 0.151, 0.7693, 0.4464], ["N", "4a", 0.0967, 0.6108, 0.7283], ["F", "4a", 0.1241, 0.6968, 0.353], ["F", "4a", 0.1078, 0.2887, 0.5381]], "relaxed_in": "r²SCAN+rVV10", "starting_structure": "a measured one from the Crystallography Open Database"}, "values": {"electron_mass_mₑ": 7.0, "electron_masses_by_direction_mₑ": {"along b": 3.0, "along a": 10, "along c": "over 50"}, "electron_density_of_states_mass_mₑ": 9.3, "effective_density_of_conduction_states_at_300_K_per_cm3": 7.1e+20, "conduction_bottom_at": "zone-boundary point k = (0, 0.5, 0)", "distance_to_the_next_conduction_band_eV": 0.0, "hole_mass_mₑ": 10, "hole_masses_by_direction_mₑ": {"along a": 4.2, "along b": 17, "along c": "over 50"}, "hole_density_of_states_mass_mₑ": 7.0, "effective_density_of_valence_states_at_300_K_per_cm3": 4.7e+20, "valence_top_at": "zone-boundary point k = (0, 0.5, 0)", "distance_to_the_next_valence_band_eV": 0.0}, "ground_state": {"method": "r²SCAN+rVV10", "program": "dft", "energy_above_hull_meV_per_atom": 391, "magnetic_order": "none"}, "notes_on_the_results": {"notes": ["Electrons, whose edge lies at the zone-boundary point k = (0, 0.5, 0): 3.04 mₑ along b, 10.3 along a and 640 along c, with a harmonic mean of 7.02. Their density-of-states mass, with all bands and valleys, is 9.26 mₑ. Two bands meet at the edge, to within 5 meV.", "Holes, whose edge lies at the zone-boundary point k = (0, 0.5, 0): 4.22 mₑ along a, 16.7 along b and 4200 along c, with a harmonic mean of 10.1. Their density-of-states mass, with all bands and valleys, is 7.03 mₑ. Two bands meet at the edge, to within 5 meV.", "The remaining notes are on the crystal's structure and ground state.", "Its volume ends 5% smaller than in the measured structure from which it began. The calculation leaves out thermal and zero-point expansion."], "on_the_method": {"known_error": "We have no test on crystals of molecules or on bands as narrow as its electrons' and holes', whose masses depend strongly on the functional, and whose real carriers often hop as small polarons."}}, "run_times": {"this_property": ["r²SCAN+rVV10 single point with band energies, 6 runs (60 atoms, 24 k-points): from 10 s (bands at 2 k-points) to 4.1 min (bands at 320 k-points) on 16 vCPUs, summing to 9.2 min.", "BoltzTraP2, band interpolation and Boltzmann transport (60 atoms, 8 bands, 134 irreducible k-points): 4 s on 4 vCPUs (AMD EPYC).", "Together these used 2.5 vCPU-hours."]}}